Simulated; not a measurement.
{"material": "amorphous SiO₂/largely crystalline HfO₂ with an oxide layer of 50% Ca and 50% Y", "family": "dipole layers between amorphous silica and largely crystalline hafnia", "design": {"dopant": "Ca", "codopant": "Y", "share": 50}, "added_cations_1e14_per_cm2": {"Ca": 3.63, "Y": 3.63}, "method": "Learned potentials made this structure. NEP89 quenched the two films, and PET-MAD relaxed them, and then, with every mass set to 25 u, melted the middle of the stack at 5000 K, held it at 3200 K for 4.5 ps, cooled it to 1400 K in 9 ps and then to 100 K, and relaxed it. r²SCAN at 500 eV (PAW, Γ point, dipole correction) then relaxed it for up to 12 steps, towards 0.12 eV/Å. Atoms tagged 0 stayed where the potentials put them, and those tagged 2 moved as one body. The undoped stacks' and crystalline oxides' values were calculated beforehand in the DFT code, with the same PAW files. A threshold shift is the vacuum step of a blank, which is the same stack with a layer of HfO₂, less this stack's.", "check_against_measurements": "This method missed its check: for six elements, differences between mean shifts were 0.32 V off, where 0.25 was allowed and predicting no change gives 0.44. That supports a large change's direction, and not its size. The other quantities are unchecked. No measured shift was compared for Ca. Measured with Y alone, in other stacks: −0.14 V for 0.1 nm of its oxide, and −0.22 V for 0.7 nm (Zheng et al., IEEE Transactions on Electron Devices, 2022).", "limits": "There is no silicon channel, gate metal or fixed charge, and the layer was put at the interface by hand. The potentials have no explicit long-range electrostatics. PET-MAD's energies favour large dipoles more than r²SCAN's do, so it probably exaggerates differences between layers. The slab's free faces can set its gap. The melt's height is fixed by an assumed volume for each oxide, which the added thickness mostly repeats.", "note": "This is one small glass. Its step scatters from glass to glass by 0.6 to 1.2 V, depending on the layer, so only the mean of many is a prediction. A state's shares are as the DFT code divides it among the atoms, and another division would give other shares.", "zero_of_the_shifts": "The blank only adds HfO₂ to HfO₂, which should shift nothing, yet its vacuum step lies 0.26 ± 0.05 V from that of the stack with no layer, for an unknown cause. So the zero of these shifts is unsure by about that much, and those from the blank were mostly more negative than the measured ones.", "threshold_shift_of_all_cells_V": {"mean": -0.735, "standard_error": 0.08, "cells": 128, "mean_from_the_stack_with_no_layer": -0.47}, "r2SCAN": {"vacuum_step_hafnia_less_silica_eV": -0.891, "slab_gap_eV": 3.915, "highest_filled_state_shares": {"O": 0.94, "Si": 0.01, "Hf": 0.0, "Ca": 0.01, "Y": 0.04}, "lowest_empty_state_shares": {"O": 0.43, "Si": 0.0, "Hf": 0.56, "Ca": 0.01, "Y": 0.0}, "threshold_shift_V": -0.698, "largest_force_left_eV_per_angstrom": 0.08, "dopants": {"Ca": {"effective_coordination_number": 4.65, "oxygen_bond_angstrom": 2.372, "share_of_its_oxygens_on_Si": 0.5, "share_of_its_oxygens_on_Hf": 0.5}, "Y": {"effective_coordination_number": 5.77, "oxygen_bond_angstrom": 2.293, "share_of_its_oxygens_on_Si": 0.57, "share_of_its_oxygens_on_Hf": 0.38}}, "Si_O_Si_bridges": 41, "oxygens_on_one_Si": 14, "O_O_bonds": 0}, "structure_from_the_learned_potentials": {"cell_angstrom": [10.5, 10.5, 29.0], "elements": "O Si O O Si O O O O O O O Si Si O O Si Si O O Si O O O O O O Si Si O Si Si O Si Si Si O Si O O O Si Si O O O O O Si Si O O Si Si O O O O O O Si O O O O Si O O O O Si O O O O Hf O O Hf O O O O O O O Hf O O O O O O Hf O O O O Hf O O O Hf Hf O O Hf Hf O O O O O O O O Hf O Hf O Hf Hf O Hf O Hf O Hf O Hf Hf O Hf O O Hf O Hf Hf O O Hf O Hf Ca Y O Ca O O Ca O O Y Y Y O Ca O O O O", "tags": "111010100010011100000100100111111011000101011111000100100001010010110010122222112211112221212122112212111122211111121222122221212111212122211211111111111111111111", "positions_angstrom": [[1.92, 4.438, 10.244], [0.691, 8.717, 11.212], [1.197, 2.606, 11.964], [10.174, 3.996, 5.418], [5.784, 4.381, 11.588], [6.128, 1.006, 5.895], [5.643, 1.436, 10.411], [4.032, 7.667, 8.519], [0.287, 7.834, 7.733], [8.171, 8.088, 8.083], [7.2, 3.927, 10.878], [9.475, 1.37, 5.809], [5.433, 10.312, 6.79], [3.321, 3.817, 9.673], [9.996, 8.699, 10.061], [8.95, 2.41, 12.123], [9.619, 8.668, 8.483], [2.504, 10.096, 7.051], [2.319, 4.42, 5.796], [2.261, 8.677, 6.249], [0.765, 8.012, 6.189], [7.038, 7.011, 10.148], [1.303, 0.606, 6.678], [10.314, 9.224, 5.578], [6.855, 8.396, 12.263], [5.412, 8.695, 6.472], [7.575, 3.194, 5.719], [3.786, 7.722, 16.793], [4.063, 1.128, 10.778], [4.62, 4.392, 10.462], [6.018, 7.364, 11.325], [8.421, 2.874, 10.721], [9.848, 3.78, 10.097], [4.936, 7.294, 7.215], [6.911, 9.499, 13.517], [0.779, 3.988, 11.326], [6.409, 2.52, 8.022], [6.594, 1.3, 9.083], [6.242, 6.45, 7.662], [3.266, 2.195, 9.834], [8.523, 5.543, 8.641], [8.697, 1.58, 13.546], [10.264, 0.127, 6.462], [8.065, 1.628, 9.737], [0.24, 5.096, 12.299], [3.662, 1.207, 12.348], [5.99, 5.939, 12.148], [4.572, 7.84, 10.932], [9.132, 2.937, 6.126], [0.816, 5.0, 6.05], [6.099, 10.469, 8.273], [2.104, 8.111, 10.556], [6.217, 2.586, 6.397], [9.75, 4.507, 8.515], [0.21, 7.839, 12.461], [9.269, 3.171, 7.73], [0.504, 5.069, 7.648], [4.152, 6.164, 6.338], [0.719, 6.55, 5.485], [3.944, 10.029, 10.532], [3.755, 4.588, 6.569], [4.975, 7.496, 15.751], [2.544, 9.824, 8.643], [3.454, 4.271, 8.132], [1.197, 10.174, 11.761], [7.463, 6.754, 8.655], [5.343, 3.698, 12.955], [7.738, 0.325, 13.057], [3.888, 0.28, 6.649], [4.923, 3.544, 6.07], [3.357, 8.713, 9.648], [9.679, 10.195, 7.925], [2.459, 4.242, 18.046], [2.703, 2.403, 21.562], [10.478, 2.394, 21.757], [4.108, 7.644, 22.052], [2.736, 0.646, 23.513], [7.987, 0.646, 23.514], [0.29, 4.394, 18.427], [3.99, 9.283, 17.478], [10.471, 5.891, 21.762], [7.981, 4.145, 23.528], [0.889, 2.575, 19.306], [3.968, 4.34, 19.916], [6.416, 8.316, 18.859], [3.89, 7.762, 19.964], [9.354, 4.141, 22.053], [2.732, 4.143, 23.523], [0.297, 0.64, 23.572], [6.728, 3.889, 19.353], [2.695, 5.889, 21.565], [8.711, 2.292, 17.787], [7.945, 5.889, 21.567], [7.997, 5.677, 19.328], [7.954, 2.405, 21.567], [10.478, 9.389, 21.754], [4.686, 2.499, 18.165], [3.906, 6.418, 17.776], [1.445, 2.394, 23.145], [7.984, 7.642, 23.518], [0.432, 3.217, 16.713], [5.543, 7.649, 23.582], [2.339, 10.261, 16.226], [1.54, 1.054, 13.188], [2.71, 1.644, 15.022], [9.324, 4.208, 19.923], [4.108, 4.145, 22.052], [6.696, 2.397, 23.15], [5.224, 9.394, 21.761], [9.294, 0.593, 19.676], [3.888, 0.628, 19.956], [8.936, 7.5, 19.92], [8.66, 8.758, 17.469], [1.023, 6.259, 18.877], [5.386, 9.954, 13.803], [0.293, 7.642, 23.577], [5.118, 4.43, 18.043], [5.547, 0.645, 23.575], [9.359, 7.64, 22.05], [5.54, 4.145, 23.581], [4.888, 9.47, 19.324], [4.113, 0.647, 22.049], [2.732, 7.642, 23.52], [6.691, 5.894, 23.153], [5.229, 2.398, 21.76], [7.627, 2.089, 19.43], [5.221, 5.897, 21.766], [2.85, 6.058, 19.473], [2.702, 9.393, 21.564], [2.585, 3.359, 16.112], [8.15, 9.261, 19.264], [6.611, 5.814, 17.845], [1.444, 9.39, 23.145], [2.206, 9.842, 14.267], [7.954, 9.392, 21.565], [0.03, 1.399, 17.923], [0.29, 4.141, 23.579], [9.364, 0.642, 22.047], [6.694, 9.394, 23.147], [0.52, 10.176, 16.916], [6.606, 0.353, 19.334], [1.44, 5.889, 23.149], [4.621, 4.079, 16.084], [3.036, 2.35, 19.277], [8.705, 6.963, 13.436], [4.924, 5.586, 14.372], [7.831, 2.474, 14.545], [5.346, 1.794, 14.037], [2.276, 8.015, 16.289], [3.452, 7.02, 13.472], [8.738, 4.327, 15.676], [10.201, 1.173, 13.994], [7.706, 8.702, 14.641], [7.104, 7.49, 16.401], [1.355, 6.334, 13.797], [3.604, 9.015, 12.758], [2.284, 1.378, 17.594], [0.051, 7.609, 17.005], [7.143, 5.858, 14.902], [2.408, 4.647, 14.726], [10.117, 6.411, 15.103], [9.234, 5.513, 17.7]]}, "structure_after_r2SCAN": {"cell_angstrom": [10.5, 10.5, 29.0], "elements": "O Si O O Si O O O O O O O Si Si O O Si Si O O Si O O O O O O Si Si O Si Si O Si Si Si O Si O O O Si Si O O O O O Si Si O O Si Si O O O O O O Si O O O O Si O O O O Si O O O O Hf O O Hf O O O O O O O Hf O O O O O O Hf O O O O Hf O O O Hf Hf O O Hf Hf O O O O O O O O Hf O Hf O Hf Hf O Hf O Hf O Hf O Hf Hf O Hf O O Hf O Hf Hf O O Hf O Hf Ca Y O Ca O O Ca O O Y Y Y O Ca O O O O", "tags": "111010100010011100000100100111111011000101011111000100100001010010110010122222112211112221212122112212111122211111121222122221212111212122211211111111111111111111", "positions_angstrom": [[1.951, 4.418, 10.244], [0.638, 8.731, 11.17], [1.202, 2.65, 12.003], [10.174, 3.996, 5.418], [5.823, 4.294, 11.51], [6.128, 1.006, 5.895], [5.65, 1.434, 10.408], [4.032, 7.667, 8.519], [0.287, 7.834, 7.733], [8.171, 8.088, 8.083], [7.253, 3.899, 10.814], [9.475, 1.37, 5.809], [5.433, 10.312, 6.79], [3.326, 3.77, 9.651], [9.912, 8.631, 10.063], [8.956, 2.363, 12.102], [9.619, 8.668, 8.483], [2.504, 10.096, 7.051], [2.319, 4.42, 5.796], [2.261, 8.677, 6.249], [0.765, 8.012, 6.189], [7.024, 7.076, 10.145], [1.303, 0.606, 6.678], [10.314, 9.224, 5.578], [6.411, 8.459, 12.261], [5.412, 8.695, 6.472], [7.575, 3.194, 5.719], [3.784, 7.509, 16.558], [4.074, 1.081, 10.746], [4.656, 4.315, 10.401], [5.889, 7.292, 11.252], [8.464, 2.831, 10.685], [9.869, 3.769, 10.091], [4.936, 7.294, 7.215], [6.934, 9.454, 13.512], [0.802, 4.016, 11.329], [6.409, 2.52, 8.022], [6.594, 1.3, 9.083], [6.242, 6.45, 7.662], [3.262, 2.145, 9.803], [8.523, 5.543, 8.641], [8.726, 1.428, 13.459], [10.264, 0.127, 6.462], [8.083, 1.589, 9.712], [0.249, 5.154, 12.257], [3.649, 1.116, 12.304], [5.98, 5.864, 12.049], [4.425, 7.697, 10.843], [9.132, 2.937, 6.126], [0.816, 5.0, 6.05], [6.099, 10.469, 8.273], [2.028, 8.126, 10.511], [6.217, 2.586, 6.397], [9.75, 4.507, 8.515], [0.206, 7.874, 12.451], [9.269, 3.171, 7.73], [0.504, 5.069, 7.648], [4.152, 6.164, 6.338], [0.719, 6.55, 5.485], [4.017, 9.97, 10.499], [3.755, 4.588, 6.569], [5.042, 7.363, 15.586], [2.544, 9.824, 8.643], [3.454, 4.271, 8.132], [0.997, 10.26, 11.568], [7.463, 6.754, 8.655], [5.406, 3.59, 12.868], [7.88, 0.128, 12.909], [3.888, 0.28, 6.649], [4.923, 3.544, 6.07], [3.33, 8.673, 9.652], [9.679, 10.195, 7.925], [2.534, 3.958, 17.822], [2.703, 2.082, 21.323], [10.477, 2.074, 21.518], [4.107, 7.324, 21.813], [2.735, 0.325, 23.274], [7.987, 0.326, 23.274], [0.292, 4.136, 18.237], [3.904, 9.034, 17.302], [10.471, 5.57, 21.522], [7.981, 3.825, 23.289], [0.913, 2.322, 19.079], [4.011, 4.034, 19.681], [6.418, 8.083, 18.496], [3.954, 7.428, 19.725], [9.354, 3.821, 21.814], [2.731, 3.822, 23.284], [0.296, 0.319, 23.333], [6.745, 3.6, 19.132], [2.694, 5.568, 21.326], [8.715, 1.993, 17.578], [7.944, 5.568, 21.328], [7.986, 5.372, 19.098], [7.954, 2.084, 21.328], [10.478, 9.069, 21.514], [4.789, 2.16, 17.993], [3.863, 6.163, 17.479], [1.445, 2.073, 22.906], [7.984, 7.322, 23.279], [0.434, 3.043, 16.495], [5.542, 7.328, 23.343], [2.335, 10.064, 16.01], [1.535, 0.966, 13.042], [2.613, 1.492, 14.883], [9.319, 3.902, 19.69], [4.107, 3.825, 21.813], [6.696, 2.076, 22.91], [5.223, 9.073, 21.521], [9.311, 0.298, 19.45], [3.882, 0.31, 19.723], [8.906, 7.2, 19.682], [8.724, 8.525, 17.276], [1.066, 5.968, 18.678], [5.525, 10.075, 14.025], [0.292, 7.322, 23.338], [5.145, 4.09, 17.804], [5.547, 0.325, 23.336], [9.359, 7.32, 21.81], [5.54, 3.825, 23.342], [4.889, 9.167, 19.112], [4.113, 0.327, 21.809], [2.732, 7.321, 23.281], [6.691, 5.574, 22.913], [5.228, 2.077, 21.52], [7.601, 1.797, 19.207], [5.22, 5.576, 21.527], [2.906, 5.745, 19.224], [2.701, 9.072, 21.325], [2.503, 3.245, 15.862], [8.142, 8.98, 19.049], [6.585, 5.533, 17.635], [1.444, 9.069, 22.906], [2.26, 9.683, 14.023], [7.953, 9.072, 21.326], [0.018, 1.114, 17.742], [0.29, 3.82, 23.34], [9.364, 0.321, 21.808], [6.694, 9.073, 22.908], [0.529, 9.923, 16.693], [6.608, 0.053, 19.168], [1.44, 5.569, 22.91], [4.653, 3.722, 15.832], [3.07, 2.035, 19.044], [8.8, 6.791, 13.279], [4.94, 5.45, 14.237], [7.806, 2.26, 14.474], [5.444, 1.881, 14.263], [2.29, 7.767, 15.963], [3.586, 6.98, 13.355], [8.829, 4.175, 15.442], [10.227, 1.089, 13.947], [7.749, 8.489, 14.471], [7.163, 7.262, 16.237], [1.462, 6.464, 13.746], [3.926, 9.014, 12.765], [2.297, 1.098, 17.407], [0.1, 7.382, 16.893], [7.179, 5.645, 14.73], [2.459, 4.652, 14.586], [10.14, 6.294, 14.98], [9.24, 5.248, 17.498]]}, "run_times": ["melt and quench of 2 cells with the learned potential PET-MAD, 64 runs (162 atoms): 2,284 to 5,014 s each on 4 vCPUs (AMD EPYC, Intel Xeon).", "r²SCAN relaxation, 128 runs (162 atoms): 101 to 951 s each on 16 vCPUs (AMD EPYC, Intel Xeon).", "HSE06 single point, 4 runs (162 atoms): 421 to 576 s each on 16 vCPUs (AMD EPYC)."]}